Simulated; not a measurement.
{"formula": "Rh4AgZn5", "space_group": "P4/mmm", "property": "optical response and colour of a metal", "method": {"name": "r²SCAN", "program": "dft", "known_error": "In our tests on 21 metals, its reflectance near 633 nm missed the measured one by 4 percentage points in the median, but by 19 to 28 in copper, TiN and AuAl₂, and in an earlier test by 38 in VN."}, "notes": ["The spectrum is that of independent particles, without local fields or spin–orbit coupling. The free electrons' damping isn't calculated, but taken as 0.1 eV. The transitions between bands are smeared by 0.1 eV, and their lifetimes, which would smooth peaks and dips, are left out.", "A reflectance is a flat surface's at normal incidence, and the colour is that of its mirror reflection in daylight. They and ε are means over polarisations. The film is free-standing and has that mean ε, and the sunlight is AM1.5G. The sphere is far smaller than the wavelength, and a value for a range is a mean over photon energy.", "The lowest plasmon is taken as the first energy at which ε₁ rises through zero with an ε₂ under 2, or under 5 if that zero is sharp."], "values": {"unscreened_plasma_energy_of_free_electrons_eV": 5.7, "least_unscreened_plasma_energy_over_polarisations_eV": 4.71, "polarisation_of_plasmon_and_onset": "across c", "lowest_plasmon_eV": null, "interband_onset_eV": null, "reflectance_percent": {"450 nm": 53, "550 nm": 55, "633 nm": 55, "650 nm": 55}, "permittivity_at_633_nm": {"ε1": -2.8, "ε2": 18}, "interband_ε2": {"0.5 eV": 44, "0.75 eV": 27, "1 eV": 23, "1.25 eV": 19, "1.5 eV": 17, "2 eV": 17, "3 eV": 10, "5 eV": 6.5}, "plasmonic_quality_−ε1/ε2_at_633_nm": 0.16, "colour_CIELAB": {"L*": 79, "a*": -2, "b*": 2, "C*": 2}, "sunlight_absorbed_by_an_opaque_piece_percent": 37, "daylight_through_a_10_nm_film_percent": 26, "width_of_hyperbolic_range_eV": 0.0, "absorption_of_a_small_sphere_in_water_um2_per_um3": {"400 to 700 nm": 20, "700 to 1350 nm": 6.5}, "mean_interband_ε2_from_800_to_2500_nm": 24}, "structure": {"cell": {"a": 3.031, "c": 14.932}, "sites": [["Rh", "2g", 0, 0, 0.2048], ["Rh", "2g", 0, 0, 0.4023], ["Ag", "1a", 0, 0, 0], ["Zn", "1d", 0.5, 0.5, 0.5], ["Zn", "2h", 0.5, 0.5, 0.1137], ["Zn", "2h", 0.5, 0.5, 0.3052]], "relaxed_in": "r²SCAN", "starting_structure": "a calculated one from the Alexandria database"}, "ground_state": {"method": "r²SCAN", "program": "dft", "energy_above_hull_meV_per_atom": 23, "magnetic_order": "none"}, "notes_on_the_results": {"notes": ["The free electrons' plasma energy is 5.70 eV (6.1 across c and 4.7 along c). The plasmon is given for light polarised across c, where the crystal conducts best. That polarisation's ε₁ first rises through zero at 4.23 eV, but with an ε₂ of 5.1 that is too damped to count as a plasmon. That polarisation has no plasmon up to 24 eV.", "For light polarised across c, the ε₂ of the transitions between bands is already over 1 at 0.3 eV, the lowest energy that is looked at, so no onset is given.", "The absorption of a small sphere of it in water has no strong, clear peak between 0.5 and 5 eV, but rises to 58 μm² per μm³ by 5 eV. The sphere's plasmon needs ε₁ near −3.5 and a small ε₂.", "From 5.49 eV to 6.28 eV, ε₁ is negative for one polarisation and positive for another, and that is the widest of several such stretches. But to count as hyperbolic it has to be larger in size than ε₂ in both, and no such range is 0.05 eV wide. Within that stretch it comes nearest at 5.61 eV, where ε is 0.81 + 7.0i across c and −0.76 + 6.7i along c."]}, "run_times": {"this_property": ["r²SCAN single point with independent-particle optics (10 atoms, 392 k-points, 139 bands, k·p interpolation between the k-points): 1.7 min on 4 vCPUs (AMD EPYC)."]}}